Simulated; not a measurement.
{"subject": "Diffusion of C along the Σ9 (114)[1-10] symmetric tilt boundary of Nb (bcc)", "series": ["Solutes and the host's own atoms diffusing along the Σ9 (114)[1-10] symmetric tilt boundary of Nb (bcc), in which the moving element changes", "Diffusion of C along grain boundaries of Nb (bcc), in which the boundary changes", "Diffusion of C along the Σ9 (114)[1-10] symmetric tilt boundary of metals, in which the host changes"], "method": "Plane-wave PAW r²SCAN, at a cutoff of 390 eV, with no spin–orbit coupling, zero-point energy, tunnelling or entropy. The periodic cell has 128 sites and one defect, 9.3 Å from its images. Its size is fixed, as are the atoms at its second boundary, 12.5 Å away. The perfect crystal's cell has 128 sites, and meshes that are about as dense. A learned potential proposed the defect's forms and the hops between them, some of several atoms at once, within about 4.5 Å of the boundary. An optimiser of ours then relaxed on r²SCAN's forces the forms that might be lowest, and the forms and saddles of the lowest routes, aiming at 0.03 eV/Å, on 4 k-points and with a Gaussian smearing of 0.25 eV. Those runs had no spin. For some lesser hop it found only a path that stays under the route's top, and no saddle. Hops in which atoms pass from site to site in a ring round the cell were left out. Each relaxed hop was traced from end to end, in steps that move no atom by more than about 1 Å, so a short one may have no points but its ends and its top. No frequencies were calculated. Each energy is a single point on 26 k-points, with a search for lower electronic states, extrapolated from a smearing of 0.15 eV. There the program solves a few k-points and interpolates to the rest, and the search's trials take a coarser mesh. The other methods are such single points on r²SCAN's deciding structures, on 26 k-points, scaled to their own volume of Nb: PBEsol (390 eV, lengths × 0.99) and RPBE (390 eV, lengths × 1.0079). Lengths, charges and moments are r²SCAN's. A route is a chain of hops that carries C on without end, at least partly along the named direction, and its migration barrier is its highest point over that defect's lowest form. Each activation energy counts from the lowest state in its own cell, so where the boundary binds the mover it can have a higher one than the crystal and still carry more. An activation energy adds the cost of forming that defect from the lowest state of C in the same cell, with the host's atoms taken from or given to the perfect crystal. C was made to travel only as an interstitial.", "known_errors": "In random cases without a gap, a second search, twice as hard and on another potential, changed the easiest direction's value by 0.03 eV on average (2% of the mean value), and by over 0.1 eV in 4 of 32, and the other direction's by 0.02 eV on average (1% of the mean value), and by over 0.1 eV in 3 of 32. In tests, mostly of metals' grain boundaries, a new search in a cell of about twice the area changed the easiest direction's value by 0.15 eV on average (8% of the mean value), and by over 0.1 eV in 7 of 12, and the other direction's by 0.13 eV on average (6% of the mean value), and by over 0.1 eV in 3 of 11. One ordered boundary or interface at 0 K isn't a real one, which is more disordered and has many routes.", "lab_check": "This sort missed its lab check, of activation energies in metals. Differences between guests in one metal were off by 0.41 eV, or 148% of their measured size. Differences between metals' self-diffusion were off by 0.50 eV, or 54% of their measured size. Most guests' measurements are of the triple product, which includes segregation, and were compared with the route's top over the guest in the perfect crystal. The median of three of our higher-energy boundaries stood for a polycrystal. Each was taken in its easiest direction, though a real polycrystal needs the harder ones too.", "clean_boundary": {"method": "r²SCAN", "crystal": "bcc", "sigma": 9, "disorientation_deg": 38.94, "energy_J_m2": 1.199, "excess_volume_A": 0.09, "work_of_separation_J_m2": 3.89, "roomiest_hole_radius_A": 2.0, "roomiest_hole_radius_in_the_bulk_A": 1.85, "repeat_in_coincidence_cells": 2, "found_by": "A search of 1,932 trials on interatomic potentials, ranked by the learned PET-MAD, varied the grains' slide, the boundary's number of atoms and its repeat, at the crystal's composition. r²SCAN relaxed the lowest candidates, and this is the lowest of those that ended soundly, or the simplest that ties with it. Another form lies within 3% of its energy."}, "in_the_perfect_crystal": [{"defect": "C on a site", "searched": {"PET-MAD": {"starts": 5, "forms": 1}, "r²SCAN": {"forms": 1}}, "forms": [{"form": "A", "C": {"neighbours_A": {"Nb": [2.15, 2.15, 2.15, 2.15, 2.2]}, "next_atom_beyond_those_A": 3.69, "Voronoi_volume_A3": 14.0, "from_the_nearest_Nb_site_A": 1.56, "Bader_charge_e": -1.69}, "over_the_lowest_form_eV": {"r²SCAN": 0.0}}], "lowest_form_over_the_lowest_state_of_C_here_eV": {"r²SCAN": 2.86, "PBEsol": 2.82, "RPBE": 2.65}}, {"defect": "C as an interstitial", "searched": {"PET-MAD": {"starts": 18, "forms": 1, "paths": 10}, "r²SCAN": {"forms": 1, "paths": 1}}, "forms": [{"form": "A", "C": {"neighbours_A": {"Nb": [2.07, 2.07, 2.23, 2.23, 2.23, 2.23]}, "next_atom_beyond_those_A": 3.7, "Voronoi_volume_A3": 10.3, "Bader_charge_e": -1.88}, "over_the_lowest_form_eV": {"r²SCAN": 0.0}}], "lowest_form_over_the_lowest_state_of_C_here_eV": {"r²SCAN": 0.0, "PBEsol": 0.0, "RPBE": 0.0}, "main_hops": [{"hop": 1, "between_forms": ["A", "A"], "atoms_that_move_A": [["C", 1.65]], "C_at_the_top": {"neighbours_A": {"Nb": [2.06, 2.06, 2.06, 2.07]}, "next_atom_beyond_those_A": 2.95, "Voronoi_volume_A3": 11.5, "Bader_charge_e": -1.69}, "top_over_its_two_ends_eV": {"r²SCAN": [1.39, 1.39]}, "top_over_the_lowest_form_eV": {"r²SCAN": 1.39}}], "lowest_route_in_any_direction": {"hops_in_a_repeat": 2, "repeat_A": 3.3, "highest_hop": 1, "migration_barrier_eV": {"r²SCAN": 1.39, "PBEsol": 1.44, "RPBE": 1.35}}}], "at_the_boundary": [{"defect": "C on a site", "searched": {"PET-MAD": {"starts": 27, "forms": 8}, "r²SCAN": {"forms": 4}}, "forms": [{"form": "A", "C": {"height_A": 1.97, "neighbours_A": {"Nb": [2.16, 2.22, 2.23, 2.25, 2.26, 2.27]}, "next_atom_beyond_those_A": 3.14, "Voronoi_volume_A3": 11.4, "from_the_nearest_Nb_site_A": 1.34, "Bader_charge_e": -1.83}, "host_atoms_well_off_their_sites": 1, "over_the_lowest_form_eV": {"r²SCAN": 0.0}}, {"form": "B", "C": {"height_A": 1.97, "neighbours_A": {"Nb": [2.16, 2.22, 2.23, 2.25, 2.25, 2.26]}, "next_atom_beyond_those_A": 3.15, "Voronoi_volume_A3": 11.3, "from_the_nearest_Nb_site_A": 1.36, "Bader_charge_e": -1.83}, "host_atoms_well_off_their_sites": 1, "over_the_lowest_form_eV": {"r²SCAN": 0.03}}, {"form": "C", "C": {"height_A": 2.76, "neighbours_A": {"Nb": [2.17, 2.22, 2.23, 2.25, 2.26, 2.26]}, "next_atom_beyond_those_A": 3.09, "Voronoi_volume_A3": 11.4, "from_the_nearest_Nb_site_A": 1.18, "Bader_charge_e": -1.83}, "host_atoms_well_off_their_sites": 1, "over_the_lowest_form_eV": {"r²SCAN": 0.11}}], "lowest_form_over_the_lowest_state_of_C_here_eV": {"r²SCAN": 0.28, "PBEsol": 0.16, "RPBE": 0.24}}, {"defect": "C as an interstitial", "searched": {"PET-MAD": {"starts": 150, "forms": 69, "paths": 1610}, "r²SCAN": {"forms": 40, "paths": 26, "further_tops_looked_at": 22}}, "forms": [{"form": "A", "C": {"height_A": 1.24, "neighbours_A": {"Nb": [2.11, 2.11, 2.15, 2.18, 2.19, 2.27]}, "next_atom_beyond_those_A": 3.53, "Voronoi_volume_A3": 10.4, "Bader_charge_e": -1.82}, "over_the_lowest_form_eV": {"r²SCAN": 0.0}}, {"form": "B", "C": {"height_A": 2.08, "neighbours_A": {"Nb": [2.11, 2.12, 2.17, 2.17, 2.2, 2.22]}, "next_atom_beyond_those_A": 3.46, "Voronoi_volume_A3": 10.3, "Bader_charge_e": -1.85}, "over_the_lowest_form_eV": {"r²SCAN": 0.04}}, {"form": "C", "C": {"height_A": 1.26, "neighbours_A": {"Nb": [2.11, 2.11, 2.14, 2.19, 2.19, 2.27]}, "next_atom_beyond_those_A": 3.52, "Voronoi_volume_A3": 10.4, "Bader_charge_e": -1.82}, "over_the_lowest_form_eV": {"r²SCAN": 0.05}}, {"form": "D", "C": {"height_A": 2.08, "neighbours_A": {"Nb": [2.1, 2.11, 2.16, 2.17, 2.21, 2.22]}, "next_atom_beyond_those_A": 3.47, "Voronoi_volume_A3": 10.3, "Bader_charge_e": -1.84}, "over_the_lowest_form_eV": {"r²SCAN": 0.11}}, {"form": "E", "C": {"height_A": 2.04, "neighbours_A": {"Nb": [2.1, 2.1, 2.15, 2.18, 2.2, 2.26]}, "next_atom_beyond_those_A": 3.53, "Voronoi_volume_A3": 10.4, "Bader_charge_e": -1.82}, "over_the_lowest_form_eV": {"r²SCAN": 0.17}}, {"form": "F", "C": {"height_A": 0.5, "neighbours_A": {"Nb": [2.12, 2.12, 2.14, 2.17, 2.18, 2.32]}, "next_atom_beyond_those_A": 3.35, "Voronoi_volume_A3": 10.6, "Bader_charge_e": -1.8}, "over_the_lowest_form_eV": {"r²SCAN": 0.22}}, {"form": "G", "C": {"height_A": 2.28, "neighbours_A": {"Nb": [2.07, 2.09, 2.21, 2.23, 2.23, 2.28]}, "next_atom_beyond_those_A": 3.45, "Voronoi_volume_A3": 10.5, "Bader_charge_e": -1.85}, "over_the_lowest_form_eV": {"r²SCAN": 0.25}}, {"form": "H", "C": {"height_A": 0.5, "neighbours_A": {"Nb": [2.13, 2.13, 2.14, 2.16, 2.18, 2.3]}, "next_atom_beyond_those_A": 3.35, "Voronoi_volume_A3": 10.5, "Bader_charge_e": -1.8}, "over_the_lowest_form_eV": {"r²SCAN": 0.27}}, {"form": "I", "C": {"height_A": 2.29, "neighbours_A": {"Nb": [2.07, 2.08, 2.21, 2.23, 2.23, 2.28]}, "next_atom_beyond_those_A": 3.46, "Voronoi_volume_A3": 10.5, "Bader_charge_e": -1.85}, "over_the_lowest_form_eV": {"r²SCAN": 0.31}}, {"form": "J", "C": {"height_A": 0.3, "neighbours_A": {"Nb": [2.11, 2.13, 2.14, 2.15, 2.2, 2.37]}, "next_atom_beyond_those_A": 3.34, "Voronoi_volume_A3": 10.7, "Bader_charge_e": -1.79}, "over_the_lowest_form_eV": {"r²SCAN": 0.46}}, {"form": "K", "C": {"height_A": 1.9, "neighbours_A": {"Nb": [2.19, 2.21, 2.27, 2.32, 2.33, 2.38, 2.39]}, "next_atom_beyond_those_A": 3.4, "Voronoi_volume_A3": 11.1, "Bader_charge_e": -1.8}, "host_atoms_well_off_their_sites": 1, "over_the_lowest_form_eV": {"r²SCAN": 0.52}}, {"form": "L", "C": {"height_A": 0.75, "neighbours_A": {"Nb": [2.1, 2.11, 2.18, 2.18, 2.22, 2.27]}, "next_atom_beyond_those_A": 3.47, "Voronoi_volume_A3": 10.7, "Bader_charge_e": -1.81}, "over_the_lowest_form_eV": {"r²SCAN": 0.66}}], "lowest_form_over_the_lowest_state_of_C_here_eV": {"r²SCAN": 0.0, "PBEsol": 0.0, "RPBE": 0.0}, "main_hops": [{"hop": 1, "between_forms": ["C", "I"], "atoms_that_move_A": [["C", 2.21]], "C_at_the_top": {"height_A": 1.6, "neighbours_A": {"Nb": [2.2, 2.23, 2.28, 2.34, 2.45, 2.67, 2.68]}, "next_atom_beyond_those_A": 2.87, "Voronoi_volume_A3": 12.0, "Bader_charge_e": -1.73}, "top_over_its_two_ends_eV": {"r²SCAN": [0.78, 0.52]}, "top_over_the_lowest_form_eV": {"r²SCAN": 0.83}}, {"hop": 2, "between_forms": ["A", "K"], "atoms_that_move_A": [["C", 1.86], ["Nb", 1.32], ["Nb", 0.88], ["Nb", 0.87]], "C_at_the_top": {"height_A": 1.59, "neighbours_A": {"Nb": [2.2, 2.22, 2.28, 2.33, 2.46, 2.68, 2.69]}, "next_atom_beyond_those_A": 2.85, "Voronoi_volume_A3": 12.0, "Bader_charge_e": -1.73}, "top_over_its_two_ends_eV": {"r²SCAN": [0.84, 0.32]}, "top_over_the_lowest_form_eV": {"r²SCAN": 0.84}}, {"hop": 3, "between_forms": ["A", "J"], "atoms_that_move_A": [["C", 1.44]], "C_at_the_top": {"height_A": 0.74, "neighbours_A": {"Nb": [2.13, 2.15, 2.15, 2.22, 2.37, 2.51]}, "next_atom_beyond_those_A": 2.89, "Voronoi_volume_A3": 11.2, "Bader_charge_e": -1.73}, "top_over_its_two_ends_eV": {"r²SCAN": [0.86, 0.4]}, "top_over_the_lowest_form_eV": {"r²SCAN": 0.86}}, {"hop": 4, "between_forms": ["I", "B"], "atoms_that_move_A": [["C", 1.6]], "C_at_the_top": {"height_A": 2.13, "neighbours_A": {"Nb": [2.1, 2.12, 2.17, 2.21]}, "next_atom_beyond_those_A": 2.49, "Voronoi_volume_A3": 11.5, "Bader_charge_e": -1.72}, "top_over_its_two_ends_eV": {"r²SCAN": [0.86, 1.13]}, "top_over_the_lowest_form_eV": {"r²SCAN": 1.17}}, {"hop": 5, "between_forms": ["B", "H"], "atoms_that_move_A": [["C", 2.91]], "C_at_the_top": {"height_A": 0.9, "neighbours_A": {"Nb": [2.09, 2.15, 2.16, 2.16, 2.37, 2.62]}, "next_atom_beyond_those_A": 2.98, "Voronoi_volume_A3": 11.6, "Bader_charge_e": -1.69}, "top_over_its_two_ends_eV": {"r²SCAN": [1.19, 0.96]}, "top_over_the_lowest_form_eV": {"r²SCAN": 1.23}}, {"hop": 6, "between_forms": ["D", "G"], "atoms_that_move_A": [["C", 1.64]], "C_at_the_top": {"height_A": 2.11, "neighbours_A": {"Nb": [2.1, 2.12, 2.17, 2.2]}, "next_atom_beyond_those_A": 2.5, "Voronoi_volume_A3": 11.5, "Bader_charge_e": -1.72}, "top_over_its_two_ends_eV": {"r²SCAN": [1.12, 0.98]}, "top_over_the_lowest_form_eV": {"r²SCAN": 1.23}}, {"hop": 7, "between_forms": ["C", "E"], "atoms_that_move_A": [["C", 2.51]], "C_at_the_top": {"height_A": 1.32, "neighbours_A": {"Nb": [2.08, 2.09, 2.14, 2.2, 2.5]}, "next_atom_beyond_those_A": 2.89, "Voronoi_volume_A3": 11.7, "Bader_charge_e": -1.69}, "top_over_its_two_ends_eV": {"r²SCAN": [1.25, 1.14]}, "top_over_the_lowest_form_eV": {"r²SCAN": 1.31}}, {"hop": 8, "between_forms": ["F", "L"], "atoms_that_move_A": [["C", 2.91]], "C_at_the_top": {"height_A": 0.82, "neighbours_A": {"Nb": [2.05, 2.08, 2.21, 2.23, 2.44]}, "next_atom_beyond_those_A": 2.69, "Voronoi_volume_A3": 11.5, "Bader_charge_e": -1.71}, "top_over_its_two_ends_eV": {"r²SCAN": [1.1, 0.66]}, "top_over_the_lowest_form_eV": {"r²SCAN": 1.31}}], "lowest_route_along_[1-10]": {"hops_in_a_repeat": 7, "repeat_A": {"[1-10]": 4.67, "[22-1]": 0.0}, "highest_hop": 8, "migration_barrier_eV": {"r²SCAN": 1.31, "PBEsol": 1.3, "RPBE": 1.27}}, "lowest_route_along_[22-1]": {"hops_in_a_repeat": 18, "repeat_A": {"[1-10]": 0.0, "[22-1]": 9.91}, "highest_hop": 7, "migration_barrier_eV": {"r²SCAN": 1.31, "PBEsol": 1.3, "RPBE": 1.24}}}], "result": {"in the perfect crystal": {"carried_in_r²SCAN_by": "C as an interstitial", "activation_energy_eV": {"r²SCAN": 1.39, "PBEsol": 1.44, "RPBE": 1.35}}, "along [1-10]": {"carried_in_r²SCAN_by": "C as an interstitial", "activation_energy_eV": {"r²SCAN": 1.31, "PBEsol": 1.3, "RPBE": 1.27}}, "along [22-1]": {"carried_in_r²SCAN_by": "C as an interstitial", "activation_energy_eV": {"r²SCAN": 1.31, "PBEsol": 1.3, "RPBE": 1.24}}, "segregation_energy_eV_negative_if_bound": {"r²SCAN": -0.13, "PBEsol": -0.24, "RPBE": -0.2}, "easiest_top_over_the_lowest_state_in_the_perfect_crystal_eV": {"r²SCAN": 1.17, "PBEsol": 1.07, "RPBE": 1.04}, "easiest_direction_less_the_perfect_crystal_eV": {"r²SCAN": -0.08, "PBEsol": -0.14, "RPBE": -0.1}, "agreement": "The methods agree on the sign. In r²SCAN, PBEsol and RPBE the activation energy is lower along the boundary. They span 0.06 eV, or 43% of the largest.", "with_the_segregation_energy_counted": {"about": "That difference plus the segregation energy is the change in the activation energy of the flux of C, while it's dilute and in equilibrium with the perfect crystal. A strongly bound one soon fills its sites, and then gains less.", "easiest_direction_less_the_perfect_crystal_eV": {"r²SCAN": -0.22, "PBEsol": -0.37, "RPBE": -0.3}, "agreement": "The methods agree on the sign. In r²SCAN, PBEsol and RPBE that flux has a lower activation energy along the boundary. They span 0.15 eV, or 41% of the largest."}, "log10_rates": {"about": "The common logarithm of (kT/h) exp(−E/kT), per second, with that activation energy as E. The prefactor is assumed, and entropies and correlation are left out, so it may be off by a few powers of ten.", "at_100_C": {"easiest direction": {"r²SCAN": -4.8, "PBEsol": -4.7, "RPBE": -3.9, "spread": 0.9}, "perfect crystal": {"r²SCAN": -5.9, "PBEsol": -6.6, "RPBE": -5.3, "spread": 1.3}}, "at_400_C": {"easiest direction": {"r²SCAN": 3.3, "PBEsol": 3.4, "RPBE": 3.9, "spread": 0.6}, "perfect crystal": {"r²SCAN": 2.7, "PBEsol": 2.4, "RPBE": 3.0, "spread": 0.6}}}}, "structures": {"of": "C as an interstitial, at the boundary, relaxed in r²SCAN", "cell_A": [[9.3435, 0.0, 0.0], [4.6718, 9.9103, 0.0], [0.0, 0.0, 25.0882]], "boundary_at_z_A": 12.54, "symbols": "Nb Nb Nb Nb Nb Nb Nb Nb Nb Nb Nb Nb Nb Nb Nb Nb Nb Nb Nb Nb Nb Nb Nb Nb Nb Nb Nb Nb Nb Nb Nb Nb Nb Nb Nb Nb Nb Nb Nb Nb Nb Nb Nb Nb Nb Nb Nb Nb Nb Nb Nb Nb Nb Nb Nb Nb Nb Nb Nb Nb Nb Nb Nb Nb Nb Nb Nb Nb Nb Nb Nb Nb Nb Nb Nb Nb Nb Nb Nb Nb Nb Nb Nb Nb Nb Nb Nb Nb Nb Nb Nb Nb Nb Nb Nb Nb Nb Nb Nb Nb Nb Nb Nb Nb Nb Nb Nb Nb Nb Nb Nb Nb Nb Nb Nb Nb Nb Nb Nb Nb Nb Nb Nb Nb Nb Nb Nb Nb C", "lowest_form_A": [[3.33, 4.57, 0.03], [0.42, 6.76, 0.73], [2.42, 2.02, 0.93], [3.2, 9.02, 1.53], [0.56, 4.03, 1.63], [4.11, 8.99, 23.46], [1.47, 4.07, 23.56], [2.25, 6.98, 24.16], [4.25, 1.8, 24.36], [1.34, 9.52, 25.06], [8.01, 4.57, 0.03], [5.09, 6.76, 0.73], [7.09, 2.02, 0.93], [7.87, 9.02, 1.53], [5.23, 4.03, 1.63], [8.78, 8.99, 23.46], [6.14, 4.07, 23.56], [6.92, 6.98, 24.16], [8.92, 1.8, 24.36], [6.01, 9.52, 25.06], [2.91, 6.29, 2.33], [0.41, 1.33, 2.44], [0.64, 8.52, 3.11], [2.83, 3.6, 3.23], [0.55, 5.81, 3.9], [2.88, 0.84, 3.97], [2.92, 8.0, 4.64], [0.53, 3.04, 4.76], [2.85, 5.24, 5.47], [0.57, 0.27, 5.48], [0.56, 7.43, 6.22], [2.89, 2.47, 6.31], [0.52, 4.66, 7.05], [2.91, 9.63, 7.04], [0.58, 1.92, 7.88], [2.85, 6.86, 7.76], [2.87, 4.1, 8.62], [0.52, 9.06, 8.59], [2.97, 1.38, 9.41], [0.49, 6.32, 9.33], [0.56, 3.63, 10.19], [2.74, 8.6, 10.08], [0.86, 0.88, 11.0], [2.9, 5.89, 10.89], [2.74, 3.15, 11.79], [0.0, 7.92, 11.74], [3.63, 0.44, 12.53], [0.98, 5.38, 12.48], [4.54, 2.96, 13.48], [2.1, 8.26, 13.17], [1.76, 0.97, 14.19], [3.8, 5.88, 14.06], [1.89, 3.66, 14.98], [4.11, 8.64, 14.92], [4.13, 1.41, 15.79], [1.59, 6.4, 15.55], [4.05, 4.16, 16.53], [1.75, 9.11, 16.45], [1.75, 1.94, 17.32], [4.04, 6.91, 17.22], [1.7, 4.7, 18.04], [4.11, 9.66, 18.05], [4.06, 2.5, 18.88], [1.74, 7.46, 18.74], [4.06, 5.26, 19.6], [1.79, 0.31, 19.62], [4.12, 8.02, 20.34], [1.73, 3.06, 20.45], [1.78, 5.81, 21.11], [4.11, 0.87, 21.19], [1.83, 8.57, 21.86], [4.03, 3.58, 21.98], [4.26, 6.29, 22.65], [1.76, 1.34, 22.76], [7.58, 6.29, 2.33], [5.08, 1.33, 2.44], [5.31, 8.52, 3.1], [7.51, 3.6, 3.23], [5.22, 5.81, 3.89], [7.55, 0.84, 3.97], [7.6, 8.0, 4.64], [5.2, 3.05, 4.76], [7.53, 5.24, 5.48], [5.25, 0.27, 5.49], [5.23, 7.43, 6.19], [7.57, 2.47, 6.32], [5.19, 4.66, 7.04], [7.59, 9.63, 7.03], [5.25, 1.9, 7.89], [7.53, 6.86, 7.76], [7.55, 4.1, 8.61], [5.22, 9.07, 8.54], [7.65, 1.4, 9.43], [5.15, 6.3, 9.26], [5.23, 3.61, 10.18], [7.37, 8.58, 10.07], [5.56, 0.9, 11.03], [7.54, 5.9, 10.88], [7.42, 3.2, 11.81], [4.78, 7.9, 11.54], [8.38, 0.46, 12.58], [5.6, 5.35, 12.46], [9.26, 2.96, 13.46], [6.5, 8.16, 13.28], [6.42, 0.98, 14.18], [8.21, 5.73, 14.02], [6.5, 3.63, 15.02], [8.73, 8.58, 14.84], [8.81, 1.42, 15.78], [6.25, 6.39, 15.7], [8.73, 4.16, 16.51], [6.39, 9.11, 16.49], [6.42, 1.94, 17.32], [8.68, 6.9, 17.2], [6.37, 4.71, 18.06], [8.78, 9.64, 18.02], [8.74, 2.51, 18.88], [6.4, 7.46, 18.78], [8.74, 5.26, 19.59], [6.45, 0.31, 19.6], [8.8, 8.02, 20.32], [6.4, 3.06, 20.45], [6.46, 5.81, 21.13], [8.78, 0.87, 21.19], [6.5, 8.57, 21.86], [8.7, 3.58, 21.98], [8.94, 6.3, 22.65], [6.43, 1.34, 22.75], [9.82, 7.06, 13.79]], "top_of_the_easiest_route_A": [[3.33, 4.57, 0.03], [0.42, 6.76, 0.73], [2.42, 2.02, 0.93], [3.2, 9.02, 1.53], [0.56, 4.03, 1.63], [4.11, 8.99, 23.46], [1.47, 4.07, 23.56], [2.25, 6.98, 24.16], [4.25, 1.8, 24.36], [1.34, 9.52, 25.06], [8.01, 4.57, 0.03], [5.09, 6.76, 0.73], [7.09, 2.02, 0.93], [7.87, 9.02, 1.53], [5.23, 4.03, 1.63], [8.78, 8.99, 23.46], [6.14, 4.07, 23.56], [6.92, 6.98, 24.16], [8.92, 1.8, 24.36], [6.01, 9.52, 25.06], [2.91, 6.3, 2.33], [0.41, 1.33, 2.43], [0.63, 8.54, 3.1], [2.84, 3.61, 3.22], [0.54, 5.84, 3.88], [2.88, 0.84, 3.96], [2.91, 8.01, 4.65], [0.54, 3.07, 4.74], [2.87, 5.28, 5.45], [0.56, 0.28, 5.5], [0.54, 7.47, 6.21], [2.9, 2.49, 6.28], [0.54, 4.69, 6.96], [2.88, 9.64, 7.06], [0.53, 1.93, 7.83], [2.92, 6.9, 7.79], [2.87, 4.15, 8.56], [0.51, 9.13, 8.59], [2.8, 1.38, 9.34], [0.61, 6.44, 9.18], [0.45, 3.71, 10.15], [2.8, 8.54, 10.2], [0.52, 0.92, 10.95], [3.14, 5.72, 10.98], [2.41, 2.92, 11.64], [0.18, 8.18, 11.89], [3.31, 0.45, 12.55], [1.34, 5.18, 12.92], [4.22, 3.16, 13.33], [2.14, 7.85, 13.43], [1.42, 0.84, 14.13], [4.05, 5.85, 14.2], [1.72, 3.53, 15.04], [4.14, 8.54, 14.97], [4.0, 1.34, 15.69], [1.75, 6.29, 15.82], [4.08, 4.07, 16.51], [1.72, 9.05, 16.52], [1.71, 1.89, 17.25], [4.07, 6.84, 17.3], [1.75, 4.64, 18.08], [4.07, 9.63, 18.05], [4.09, 2.45, 18.84], [1.73, 7.42, 18.84], [4.1, 5.2, 19.62], [1.77, 0.3, 19.61], [4.12, 8.0, 20.36], [1.75, 3.03, 20.44], [1.79, 5.78, 21.14], [4.12, 0.86, 21.18], [1.83, 8.56, 21.88], [4.04, 3.57, 21.98], [4.26, 6.28, 22.66], [1.77, 1.34, 22.75], [7.57, 6.3, 2.33], [5.09, 1.33, 2.43], [5.3, 8.54, 3.12], [7.51, 3.61, 3.22], [5.22, 5.82, 3.9], [7.55, 0.84, 3.96], [7.57, 8.02, 4.64], [5.21, 3.06, 4.74], [7.53, 5.28, 5.46], [5.23, 0.29, 5.49], [5.22, 7.45, 6.25], [7.58, 2.49, 6.28], [5.22, 4.7, 7.05], [7.53, 9.64, 7.05], [5.22, 1.93, 7.82], [7.52, 6.92, 7.81], [7.58, 4.16, 8.57], [5.18, 9.06, 8.63], [7.52, 1.37, 9.35], [5.3, 6.32, 9.38], [5.12, 3.65, 10.1], [7.47, 8.61, 10.18], [5.2, 0.99, 10.92], [7.95, 5.86, 11.02], [7.1, 2.96, 11.62], [4.9, 7.98, 11.73], [7.96, 0.36, 12.53], [6.0, 5.34, 12.59], [8.87, 3.08, 13.32], [6.76, 7.92, 13.41], [6.08, 0.85, 14.07], [8.61, 5.86, 14.26], [6.38, 3.58, 14.93], [8.81, 8.56, 14.97], [8.64, 1.34, 15.7], [6.42, 6.29, 15.77], [8.72, 4.06, 16.53], [6.38, 9.05, 16.51], [6.38, 1.88, 17.24], [8.73, 6.84, 17.31], [6.42, 4.62, 18.06], [8.75, 9.63, 18.05], [8.75, 2.46, 18.85], [6.4, 7.42, 18.82], [8.76, 5.2, 19.62], [6.44, 0.29, 19.62], [8.78, 8.0, 20.36], [6.42, 3.02, 20.44], [6.46, 5.78, 21.13], [8.79, 0.86, 21.18], [6.5, 8.56, 21.87], [8.7, 3.57, 21.98], [8.93, 6.28, 22.66], [6.44, 1.34, 22.75], [1.05, 6.34, 11.22]]}, "run_times": ["search for forms and paths on the learned potential PET-MAD, 20 runs (128 to 129 atoms): 2 to 1,898 s each on 8 vCPUs (AMD EPYC, Intel Xeon).", "search for forms and paths on the learned potential PET-MAD (129 atoms): 2,879 s on 16 vCPUs (Intel Xeon).", "force constants on the learned potential PET-MAD, from which DFT's optimiser starts, 18 runs (128 to 129 atoms): 47 to 259 s each on 8 vCPUs (AMD EPYC, Intel Xeon).", "r²SCAN relaxations of forms, paths and saddles in the DFT code, 21 runs (128 to 129 atoms): 18 to 376 s each on one H100.", "r²SCAN single point, with a search for lower electronic states, in the DFT code, 24 runs (128 to 129 atoms): 37 to 56 s each on one H100.", "PBEsol stresses of the perfect crystal, for its lattice, in the DFT code (1 atoms): 9 s on 16 vCPUs (AMD EPYC).", "PBEsol single point, with a search for lower electronic states, in the DFT code, 7 runs (128 to 129 atoms): 20 to 24 s each on one H100.", "RPBE stresses of the perfect crystal, for its lattice, in the DFT code (1 atoms): 7 s on 16 vCPUs (AMD EPYC).", "RPBE single point, with a search for lower electronic states, in the DFT code, 7 runs (128 to 129 atoms): 21 to 31 s each on one H100.", "r²SCAN relaxations of forms, paths and saddles in the DFT code, 3 runs (128 to 129 atoms): 182 to 298 s each on 8 vCPUs (AMD EPYC).", "r²SCAN single point, with a search for lower electronic states, in the DFT code, 4 runs (128 to 129 atoms): 29 to 34 s each on one H200.", "PBEsol single point, with a search for lower electronic states, in the DFT code, 2 runs (128 atoms): 14 to 16 s each on one H200.", "RPBE single point, with a search for lower electronic states, in the DFT code, 2 runs (128 atoms): 17 to 22 s each on one H200.", "PBEsol single point, with a search for lower electronic states, in the DFT code, 2 runs (129 atoms): 184 to 260 s each on 16 vCPUs (AMD EPYC).", "RPBE single point, with a search for lower electronic states, in the DFT code, 2 runs (129 atoms): 287 to 301 s each on 16 vCPUs (AMD EPYC)."]}